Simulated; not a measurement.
{"reaction": "Y(tBu)3 → YH(tBu)2 + Me2C=CH2", "what": "β-Hydride elimination from tBu in tris(tert-butyl)yttrium, in the gas", "ligands": {"tBu": "tert-butyl"}, "about": "Each species is calculated as one uncharged molecule in vacuum, in its lowest form found, whatever its form in a real solid, liquid or vapour. Molecules are chosen to fill series, and some have never been made.", "series": ["β-Hydride elimination from tBu in M(tBu)3, in the gas", "β-Hydride elimination from X in YX3, in the gas"], "method": {"program": "The DFT code, in Gaussian basis sets, with all electrons and scalar relativity (X2C).", "structures": "Shapes, conformers and spins were searched with the learned potential OrbMol-v2. The lowest few of each spin were then relaxed in PBE0-D3(BJ), which also gave the harmonic vibrations. That used x2c-TZVPPall on C and H, and the energies' basis on other atoms.", "energies": "Single points on those structures, each with a search for lower electronic states, in x2c-TZVPPall (quadruple zeta from K on) with added diffuse functions, and with no counterpoise correction. Open shells are unrestricted, and so is a singlet where that lowers it. Each species has the spin that is lowest in ωB97M-V, which is the main method. ωB97M(2) is a double hybrid.", "CCSD(T)": "On restricted Hartree–Fock orbitals, in x2c-TZVPPall, plus MP2's change on going to x2c-QZVPPall with added diffuse functions. Hf to Hg instead have cc-pwCVTZ-PP and cc-pwCVQZ-PP, with core potentials. The valence is correlated, with any shells just under it, and the rest is frozen. It isn't extrapolated to a complete basis.", "thermal_terms": "An ideal gas at 1 bar, of rigid rotors with PBE0-D3(BJ)'s unscaled harmonic vibrations. The entropy of modes under about 100 cm⁻¹ is damped by Grimme's formula. Only one conformer counts, so entropies and free energies of floppy molecules are rough. All the methods share these terms, and the spin–orbit shift.", "charges_and_bond_orders": "Intrinsic charges and spin populations come from the DFT code's own form of intrinsic atomic orbitals, and bond orders are Wiberg–Mayer indices in similar orbitals.", "spin_orbit_coupling": "Its shift is that of self-consistent two-component PBE0, in a triple-zeta basis with spin–orbit core potentials on heavy atoms. A light degenerate radical has its first-order lowering instead, and a free F, Cl or Br atom has its hydride's shift plus that lowering (an atom's from the DFT code's built-in PBE atom)."}, "check_against_measurements": "This kind of step is unchecked, as the check had no such case. On 16 measured enthalpies of reductive elimination (of H2, CH4, SiH4 or a halogen, mostly from groups 13 and 14), ωB97M-V is off by a mean of 11 kJ/mol (3.7%), and passes the marks that were set beforehand.", "check_of_the_search": "Of 139 random reactions that were searched again, with 2.5 times the effort and other random starts, 0 of 263 species and 2 of 32 saddles came out over 4 kJ/mol lower. The largest fall in a barrier was 41 kJ/mol (13%). The reaction enthalpies moved by a mean of 0.1 kJ/mol (0.04%). That leaves out 1 whose repeat hadn't ended.", "products_less_reactants": {"enthalpy_at_298_K_kJ_per_mol": {"ωB97M-V": 89.2, "PBE0-D3(BJ)": 101.6, "r²SCAN-D4": 97.6, "ωB97M(2)": 92.7, "CCSD(T)": 93.1}, "agreement": "The 5 values agree on its sign. They span 12 kJ/mol, or 14% of ωB97M-V's.", "its_parts_kJ_per_mol": {"ωB97M-V electronic energy": 104.5, "spin–orbit shift": 0.0, "PBE0-D3(BJ) zero-point energy": -15.8, "heating to 298 K": 0.6}, "PBE0-D3(BJ)_entropy_at_298_K_J_per_mol_K": 192, "ωB97M-V_Gibbs_energy_at_1_bar_kJ_per_mol": {"298 K": 32, "500 K": -9, "700 K": -50}, "D3(BJ)_dispersion's_part_of_PBE0's_value_kJ_per_mol": 23.3}, "barrier": {"path": "One step, in the reactant's spin, in which a hydrogen moves from the ligand's β carbon to the centre, through a four-membered ring. No other mechanism was searched, and one may be faster.", "search": "It's the lowest found in 32 tries with the learned potential OrbMol-v2, refined in PBE0-D3(BJ). It was followed downhill to both sides in PBE0-D3(BJ) too.", "check_against_measurements": "This reaction counts as unchecked, as the check had too few cases like it. A check on 9 measured activation energies (of β-hydride elimination from alkyls of B, Al and Ga, and of the decay of SiH4, Si2H6 and GeH4) missed its marks, as only 5 gave a saddle in PBE0. With ωB97M-V added for such saddles, 9 of the same cases give one, and ωB97M-V is off by a mean of 10 kJ/mol (6.3%), and most on Si2H6, whose saddle lies under its products. Its changes between like molecules are 83% off, and too few are clear for a verdict.", "notes": ["In enthalpy the saddle lies below the separate products, so parting those takes more than this barrier."], "from_the_separate_reactants_to_the_saddle_without_tunnelling": {"enthalpy_at_298_K_kJ_per_mol": {"ωB97M-V": 55.1, "PBE0-D3(BJ)": 52.0, "r²SCAN-D4": 43.1, "ωB97M(2)": 55.9, "CCSD(T)": 53.3}, "agreement": "The 5 values agree on its sign. They span 13 kJ/mol, or 23% of ωB97M-V's.", "its_parts_kJ_per_mol": {"ωB97M-V electronic energy": 66.4, "spin–orbit shift": 0.0, "PBE0-D3(BJ) zero-point energy": -9.0, "heating to 298 K": -2.3}, "PBE0-D3(BJ)_entropy_at_298_K_J_per_mol_K": -7, "ωB97M-V_Gibbs_energy_at_1_bar_kJ_per_mol": {"298 K": 57, "500 K": 58, "700 K": 59}, "D3(BJ)_dispersion's_part_of_PBE0's_value_kJ_per_mol": -3.9}, "saddle_in_PBE0-D3(BJ)": {"imaginary_wavenumber_cm⁻¹": 463, "breaking": [{"bond": "C–H", "length_Å": 1.822, "order": 0.28}, {"bond": "Y–C", "length_Å": 2.472, "order": 0.32}], "forming": [{"bond": "Y–H", "length_Å": 2.025, "order": 0.56}], "moving_hydrogen's_intrinsic_charge_e": -0.22, "centre's_intrinsic_charge_e": 0.95, "atoms_Å": "Y 0.000 0.000 0.000; C -2.845 -1.704 1.329; C -1.402 -1.653 0.889; C -0.454 -1.761 2.067; C -1.094 -2.722 -0.142; H -3.527 -1.577 0.482; H -3.113 -2.662 1.805; H -3.078 -0.918 2.054; H -0.824 -1.209 2.935; H -0.256 -2.796 2.385; H 0.572 -1.351 1.889; H -1.825 -2.717 -0.956; H -1.083 -3.740 0.283; H -0.106 -2.603 -0.618; C 0.089 2.568 0.828; C -0.945 2.284 -0.027; C -0.789 2.272 -1.513; C -2.276 1.815 0.476; H 1.001 3.018 0.456; H 1.038 1.102 1.345; H -0.104 2.727 1.880; H -0.761 1.246 -1.963; H 0.123 2.766 -1.844; H -1.646 2.740 -2.002; H -3.093 2.369 0.006; H -2.365 1.913 1.558; H -2.478 0.749 0.240; C 1.337 -1.541 -2.915; C 1.494 -0.604 -1.739; C 2.350 -1.216 -0.642; C 2.141 0.701 -2.173; H 0.893 -2.498 -2.626; H 0.692 -1.108 -3.685; H 2.300 -1.770 -3.402; H 2.284 -0.667 0.331; H 3.429 -1.178 -0.856; H 2.096 -2.261 -0.441; H 2.210 1.435 -1.356; H 1.595 1.175 -2.994; H 3.178 0.552 -2.520"}}, "rates": {"method": "Transition-state theory for this one path, with no tunnelling or recrossing. It's capped where the step or its reverse would outrun the collisions of hard spheres 5 Å across. It's the forward rate alone, in the high-pressure limit, so a small molecule at a reactor's pressure can be far slower, and a surface far faster. The rates aren't checked against measurements, and an error of 10 kJ/mol changes one 8-fold at 300 °C. The methods share their entropies, whose error can be tenfold too, and isn't in the spread.", "200 °C": {"log10_of_the_rate_per_s": {"ωB97M-V": 6.6, "PBE0-D3(BJ)": 6.9, "r²SCAN-D4": 7.9, "ωB97M(2)": 6.5, "CCSD(T)": 6.8}, "spread_across_methods_in_powers_of_ten": 1.4, "in_ωB97M-V": {"set_by": "the saddle", "ΔH_kJ_per_mol": 54, "log10_of_the_prefactor_of_exp(−ΔH/RT)_per_s": 12.6}}, "300 °C": {"log10_of_the_rate_per_s": {"ωB97M-V": 7.8, "PBE0-D3(BJ)": 8.0, "r²SCAN-D4": 8.9, "ωB97M(2)": 7.7, "CCSD(T)": 7.9}, "spread_across_methods_in_powers_of_ten": 1.2, "in_ωB97M-V": {"set_by": "the saddle", "ΔH_kJ_per_mol": 54, "log10_of_the_prefactor_of_exp(−ΔH/RT)_per_s": 12.7}}, "400 °C": {"log10_of_the_rate_per_s": {"ωB97M-V": 8.6, "PBE0-D3(BJ)": 8.8, "r²SCAN-D4": 9.5, "ωB97M(2)": 8.5, "CCSD(T)": 8.7}, "spread_across_methods_in_powers_of_ten": 1.0, "in_ωB97M-V": {"set_by": "the saddle", "ΔH_kJ_per_mol": 54, "log10_of_the_prefactor_of_exp(−ΔH/RT)_per_s": 12.8}}}, "species": [{"species": "Y(tBu)3", "name": "tris(tert-butyl)yttrium", "formula": "C12H27Y", "spin": "singlet", "starts_relaxed": {"by the learned potential": 32, "by DFT, until clearly higher": 2}, "in_PBE0-D3(BJ)": {"bonds_to_the_centre": [{"ligand": "tBu", "count": 3, "distances_Å": {"Y–C": 2.335}, "bond_order": 0.68, "relaxed_force_constant_N_per_m": 146, "ligand's_intrinsic_charge_e": -0.38}], "angles_degrees": {"C–Y–C": [118, 119]}, "centre's_charge_e": {"intrinsic": 1.13, "Bader": 1.9}, "dipole_moment_D": 1.73, "highest_filled_level_eV": -5.35, "orbital_gap_eV": 4.3, "zero_point_energy_kJ_per_mol": 931.8, "entropy_at_298_K_J_per_mol_K": 602, "strongest_harmonic_infrared_bands_[cm⁻¹,km/mol]": [[2770, 401], [2948, 790], [2979, 312], [2997, 178], [3094, 109]], "atoms_Å": "Y 0.000 0.000 0.000; C -2.884 -1.725 1.095; C -1.387 -1.644 0.908; C -0.677 -1.411 2.230; C -0.834 -2.897 0.252; H -3.396 -1.851 0.137; H -3.188 -2.576 1.728; H -3.290 -0.821 1.559; H -1.179 -0.662 2.849; H -0.560 -2.319 2.841; H 0.387 -1.069 2.125; H -1.336 -3.113 -0.695; H -0.942 -3.791 0.889; H 0.242 -2.826 0.026; C 0.393 2.500 1.014; C -0.728 2.219 0.028; C -0.799 3.284 -1.041; C -2.041 2.091 0.781; H 1.313 2.823 0.518; H 0.673 1.621 1.653; H 0.143 3.257 1.772; H -1.581 3.059 -1.772; H 0.141 3.376 -1.593; H -1.029 4.282 -0.630; H -2.281 2.993 1.368; H -2.043 1.261 1.505; H -2.881 1.913 0.103; C 1.638 -1.786 -2.574; C 1.581 -0.636 -1.595; C 2.555 -0.836 -0.447; C 1.866 0.694 -2.273; H 1.425 -2.745 -2.092; H 0.907 -1.659 -3.377; H 2.624 -1.882 -3.058; H 2.364 -0.172 0.437; H 3.597 -0.584 -0.696; H 2.547 -1.862 -0.067; H 1.744 1.555 -1.599; H 1.198 0.867 -3.121; H 2.899 0.761 -2.653"}}, {"species": "YH(tBu)2", "name": "bis(tert-butyl)hydridoyttrium", "formula": "C8H19Y", "spin": "singlet", "starts_relaxed": {"by the learned potential": 32, "by DFT, until clearly higher": 3}, "in_PBE0-D3(BJ)": {"bonds_to_the_centre": [{"ligand": "H", "count": 1, "distances_Å": {"Y–H": 2.014}, "bond_order": 0.81, "relaxed_force_constant_N_per_m": 112, "ligand's_intrinsic_charge_e": -0.41}, {"ligand": "tBu", "count": 2, "distances_Å": {"Y–C": 2.311}, "bond_order": 0.69, "relaxed_force_constant_N_per_m": 158, "ligand's_intrinsic_charge_e": -0.36}], "angles_degrees": {"C–Y–C": [120], "C–Y–H": [117, 119]}, "centre's_charge_e": {"intrinsic": 1.13, "Bader": 1.93}, "dipole_moment_D": 2.62, "highest_filled_level_eV": -5.52, "orbital_gap_eV": 4.26, "zero_point_energy_kJ_per_mol": 632.7, "entropy_at_298_K_J_per_mol_K": 505, "strongest_harmonic_infrared_bands_[cm⁻¹,km/mol]": [[505, 212], [1386, 522], [2771, 246], [2956, 279], [2979, 296]], "atoms_Å": "Y 0.000 0.000 0.000; H 0.320 1.517 1.285; C 1.407 -1.653 1.947; C 0.779 -2.082 0.634; C -0.665 -2.494 0.857; C 1.566 -3.159 -0.073; H 0.984 -0.712 2.350; H 2.480 -1.477 1.834; H 1.277 -2.392 2.752; H -1.351 -1.648 1.126; H -0.809 -3.174 1.709; H -1.101 -2.972 -0.025; H 1.118 -3.426 -1.034; H 2.590 -2.834 -0.274; H 1.640 -4.088 0.516; C -1.784 0.602 -1.917; C -0.307 0.469 -2.248; C 0.175 1.620 -3.100; C -0.054 -0.880 -2.898; H -2.051 1.615 -1.600; H -2.132 -0.090 -1.105; H -2.455 0.323 -2.743; H 0.009 2.585 -2.612; H 1.247 1.540 -3.301; H -0.329 1.663 -4.079; H -0.663 -1.036 -3.804; H -0.297 -1.727 -2.234; H 0.993 -1.001 -3.184"}}, {"species": "Me2C=CH2", "name": "isobutene", "formula": "C4H8", "smiles": "C=C(C)C", "spin": "singlet"}], "run_times": ["search over shapes, conformers and spins, with the learned potential OrbMol-v2, 3 runs (12 to 40 atoms): 18 to 491 s each on 4 vCPUs (AMD EPYC, Intel Xeon).", "PBE0-D3(BJ) relaxations and vibrations, in the DFT code, 2 runs (28 to 40 atoms): 429 to 510 s each on 16 vCPUs (AMD EPYC).", "single points in four functionals, with PBE0's charges and bond orders, in the DFT code, 3 runs (28 to 40 atoms): 145 to 424 s each on 16 vCPUs (AMD EPYC).", "PBE0-D3(BJ) relaxations and vibrations, in the DFT code (12 atoms): 16 s on 4 vCPUs (AMD EPYC).", "single points in four functionals, with PBE0's charges and bond orders, in the DFT code (12 atoms): 53 s on 4 vCPUs (AMD EPYC).", "PBE0 single points without and with spin–orbit coupling, in the DFT code, 2 runs (40 atoms): 41 to 43 s each on 16 vCPUs (AMD EPYC).", "CCSD(T) in a triple-zeta basis, and MP2 in a quadruple-zeta one, in the DFT code, 3 runs (28 to 40 atoms): 41 to 92 s each on one H200.", "PBE0 single points without and with spin–orbit coupling, in the DFT code (28 atoms): 27 s on 8 vCPUs (AMD EPYC).", "PBE0 single points without and with spin–orbit coupling, in the DFT code (12 atoms): 4 s on 4 vCPUs (AMD EPYC).", "CCSD(T) in a triple-zeta basis, and MP2 in a quadruple-zeta one, in the DFT code (12 atoms): 16 s on 8 vCPUs (AMD EPYC).", "search for the saddle point, with the learned potential OrbMol-v2 (40 atoms): 823 s on 4 vCPUs (Intel Xeon).", "PBE0-D3(BJ) saddle search and vibrations, in the DFT code (40 atoms): 1,126 s on 16 vCPUs (AMD EPYC)."]}